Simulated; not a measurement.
{"series": "C in place of O in the middle of the oxide, for amorphous SiO₂ between electrodes, by the electrode", "what_changes": "the electrode", "about": "These values are gathered from the members' own records, and the series may have further members that aren't given here. A pair of members is compared in the methods that have both. The methods disagree on it if two put it in opposite orders, each by more than any stated margin, and it's otherwise too close to tell if one is within that margin. Signs are counted likewise. A percentage is null where the mean size is within the margin. Agreement between methods doesn't show that they're right.", "quantities": [{"quantity": "the formation energy at the electrode's Fermi level, with atoms from their elements, in eV", "methods_and_checks": ["Plane-wave PAW DFT, with waves that fade out about a cutoff of 510 eV and end at 561, a shifted 2×2×1 k-mesh and 0.2 eV of Gaussian smearing, extrapolated to none. The meta-GGA r²SCAN relaxed all the atoms, and so did the screened hybrid HSE06 for a defect that was put over 3.5 Å into the oxide. The other values, with the meta-GGA LAK's and the GGA PBEsol's, are single points on r²SCAN's structures. Each functional's last run had a search for lower electronic states, and a free spin unless a note says otherwise. A hybrid gives the oxide the widest gap of these, and is the least suited to the metal. Against 10 measured barriers for electrons, in stacks with stoichiometric interfaces, HSE06 was 1.34 eV off on average (42% of their size), mostly too low. That failed our check, as it did no better between like cases than predicting no change. Against 8 measured barriers for electrons, in stacks with oxidised interfaces, HSE06 was 0.80 eV off on average (25% of their size), mostly too low. That failed our check, as it did no better between like cases than predicting no change. A defect's shift of the barrier had the measured sign in 9 of 9 cases in HSE06, as a median over sites, though 7 of those medians were under 0.1 eV. No formation energy or size of a shift was checked. The members also differ in their sites' own bonding. Each stack has its own density, of 6 to 11 × 10¹³ defects per cm², and no energy is corrected to a lone defect."], "members": [{"member": "Mo(110) with 1.8 more O per nm², 9.0 Å from the electrode's outer plane at interface 1, in the amorphous SiO₂, where O148 had two Si", "note": "Its charge state is 0 in HSE06, LAK and r²SCAN. In r²SCAN the bonding also changed over 5 Å from the defect (Mo7–O154 and Mo11–O122), which is particular to this model, and the bands' shifts include that dipole. ", "HSE06": 8.04, "LAK": 7.87, "r²SCAN": 7.98}, {"member": "Ru(0001) with 1.1 more O per nm², 9.2 Å from the electrode's outer plane at interface 1, in the amorphous SiO₂, where O87 had two Si", "note": "Its charge state is 0 in HSE06, LAK and r²SCAN. In HSE06 and r²SCAN the bonding also changed over 5 Å from the defect (Ru75–O181), which is particular to this model, and the bands' shifts include that dipole. Atoms there moved by up to 0.9 Å, so in another cell the energy could differ by half an eV or more. With a free spin HSE06 makes a false magnet of this electrode (0.32 μB on its average atom), which its values here include. In HSE06 the spins of far atoms differ from the clean stack's, which adds noise to that energy.", "HSE06": 7.43, "LAK": 7.68, "r²SCAN": 7.7}], "agreement": {"margin": 0.05, "all methods": {"on_each_member's_sign": {"agree": 2, "disagree": 0}, "on_each_pair's_order": {"agree": 1, "disagree": 0}}, "LAK against HSE06": {"on_each_member's_sign": {"agree": 2, "disagree": 0}, "on_each_pair's_order": {"agree": 1, "disagree": 0}, "mean_difference": 0.04, "mean_absolute_difference_as_percent_of_the_mean_size": 2.7, "mean_absolute_difference_in_changes_between_members_as_percent_of_their_mean_size": 68.9}, "r²SCAN against HSE06": {"on_each_member's_sign": {"agree": 2, "disagree": 0}, "on_each_pair's_order": {"agree": 1, "disagree": 0}, "mean_difference": 0.105, "mean_absolute_difference_as_percent_of_the_mean_size": 2.1, "mean_absolute_difference_in_changes_between_members_as_percent_of_their_mean_size": 54.1}}}]}